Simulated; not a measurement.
{"formula": "Mn4CoPt15", "space_group": "P4/mmm", "property": "magnetic ground state among collinear orders", "method": {"name": "r²SCAN", "program": "dft", "known_error": "On metals of V to Ni other than oxides and halides in our tests, it told rightly whether a magnet has a net moment or is an antiferromagnet in 82 of 96, made strong magnets' net moments 14% too large on average, and gave moments to 13 of 22 that have no magnetic order. Its competing phases and elements may have used any of our builds. Put on one zero, their energies agreed within 0.13 meV per atom in nine of ten, but about one magnetic run in fifty ended in another state."}, "notes": ["The moments are spins alone, and a site's is that within a sphere whose radius is about 0.4 of its atom's shortest bond.", "A label such as Mn1 counts that element's sites, in the structure's order.", "The values with spin–orbit coupling rest on a further run, with no atom moved and the spins started along c. All the others leave it out.", "The polarisation is averaged over about 0.1 eV.", "Moments that are too large can reverse the polarisation's sign, as they do in iron.", "r²SCAN puts the magnetic metals Cr, Fe and Co too low in energy beside many of their compounds, so one that has been made can seem unstable, most of all where that element is among its competing phases.", "In our tests r²SCAN made most magnetic metals' net moments too large, a few by over half. A weak moment can be several times too large, and even a large one may not be real."], "caution": "Some of these results are doubtful; see the notes after them.", "structure": {"cell": {"a": 3.897, "c": 19.562}, "sites": [["Mn", "2g", 0, 0, 0.1997], ["Mn", "2g", 0, 0, 0.3997], ["Co", "1a", 0, 0, 0], ["Pt", "1c", 0.5, 0.5, 0], ["Pt", "2e", 0, 0.5, 0.5], ["Pt", "2h", 0.5, 0.5, 0.1988], ["Pt", "2h", 0.5, 0.5, 0.3996], ["Pt", "4i", 0, 0.5, 0.0981], ["Pt", "4i", 0, 0.5, 0.2994]], "relaxed_in": "r²SCAN", "starting_structure": "a guess, made by putting other elements into another crystal's structure, and relaxing or resizing it with learned potentials"}, "values": {"magnetic_order": "ferromagnetic", "kind_of_order_is_decided_in_this_method": true, "net_moment_μB_per_formula_unit": 21.74, "magnetisation_T": 0.85, "site_moments_μB": {"Mn1": 4.07, "Mn2": 4.05, "Co": 2.36, "Pt1": 0.29, "Pt2": 0.2, "Pt3": 0.24, "Pt4": 0.21, "Pt5": 0.26, "Pt6": 0.21}, "spin_polarisation_at_fermi_level_percent": 20, "with_spin_orbit": {"sizes_of_spin_moments_μB": {"Mn": 4.06, "Co": 2.35, "Pt": 0.23}, "net_spin_moment_μB_per_formula_unit": 21.67}, "without_it_on_the_same_k_points": {"sizes_of_spin_moments_μB": {"Mn": 4.08, "Co": 2.37, "Pt": 0.24}, "net_spin_moment_μB_per_formula_unit": 21.98}, "list_of_orders": [{"order": "parallel spins", "energy_meV_per_magnetic_atom": 0}, {"order": "spins opposed in none of the Co–Mn1 pairs at 3.89 Å, all of the Mn1–Mn1 pairs at 3.90 Å, none of the Mn1–Mn2 pairs at 3.91 Å and none of the Mn2–Mn2 pairs at 3.92 Å", "energy_meV_per_magnetic_atom": 8.2}, {"order": "spins opposed in all of the Co–Mn1 pairs at 3.89 Å, half of the Mn1–Mn1 pairs at 3.90 Å, all of the Mn1–Mn2 pairs at 3.91 Å and all of the Mn2–Mn2 pairs at 3.92 Å", "energy_meV_per_magnetic_atom": 10.5}, {"order": "Co opposed to Mn (spins opposed in all of the Co–Mn1 pairs at 3.89 Å, none of the Mn1–Mn1 pairs at 3.90 Å, none of the Mn1–Mn2 pairs at 3.91 Å and none of the Mn2–Mn2 pairs at 3.92 Å)", "energy_meV_per_magnetic_atom": 14.1}]}, "ground_state": {"method": "r²SCAN", "program": "dft", "energy_above_hull_meV_per_atom": 2}, "notes_on_the_results": {"notes": ["By their coarse meshes of k-points, the list's energies can be several meV off.", "This is the lowest state found from 26 collinear starts. The list's distances and energies, per Mn or Co atom, are from rougher runs with fewer k-points, on the structure relaxed from parallel spins. With the two compared states relaxed and with the full k-points, the best other state lies 12.4 meV per Mn or Co atom higher. The list leaves out further states, from +12.9 up."]}}